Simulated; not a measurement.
{"material": "Ga(010) on LiTaO₃(10−10) (lithium niobate structure)", "family": "metal films on oxides and halides", "design": {"metal": "Ga(010)", "substrate": "LiTaO3(10-10)"}, "interface": "Ga(010) on LiTaO₃(10−10) (lithium niobate structure)", "metal_structure": "α-gallium", "model": "A clean film on a clean face, at 0 K. It is strained to a common cell with at least six of its atoms to a layer, and never to a smaller one or a multiple of that, even where the two lattices match, so it usually meets the face at many different sites. The work of adhesion is the work to part them, or twice the metal's surface energy if that is less. The contact angle follows from it by the Young–Dupré equation.", "method": "r²SCAN+rVV10 with PAW at 450 eV, in the DFT code. The learned potential PET-MAD searched for the face's reconstruction and the film's placing, and DFT relaxed the lowest that it found, with the ceramic's lower half held and the film's outer layers rigid. There is no dipole correction. Each material's crystal and surface energy, and an insulator's band edges, were calculated once beforehand, and aren't among this design's timed runs.", "check_against_measurements": {"summary": "The work of adhesion was compared with published wetting, mostly read at second hand (Harding 1970, Ogino 1973, Li 1992, Gladkikh 2015, and others). Nearly all is of liquid drops, whose works were divided by 0.78, the median ratio of the liquids' measured tensions to the calculated surface energies. On 46 pairs, changes were 0.73 J/m² off, against 0.84 for predicting none, but changes of substrate alone were no better than predicting none, and Fe, Co and Ni on silica came out about 1 J/m² too low. So the least change is supported only for a change of metal. A single contact angle, fitted to all pairs, does better, at 0.60. Pairs that reacted in the laboratory were left out, though some are allowed here, such as Ti on MgO. The angle was not scored, and the height and the barrier are unchecked. Three pairs that were found later, on Y₂O₃ and BaTiO₃, were missed by 0.4 to 0.6 J/m², and leave those figures nearly as they are. Only 16 of the listed crystals were compared, so the rest are unchecked, as are films of Sb, Bi and compounds.", "properties": {"work of adhesion": {"bar": "missed, with an error in a change of 0.73 J/m² where at most 0.45 was allowed, and 73% of signs right where 80% were needed", "least_change_taken_as_resolved": "0.8 J/m²"}}, "failed": {"a work of adhesion's change between two substrates": "an error in a change of 0.68 J/m², against a bar of 0.45 and 0.60 for predicting no change"}}, "warnings": ["To fit the cell, the film is strained by over 7% in one direction, far more than a thick film would hold. The work to part is that strained film's, while the metal's surface energy, which sets the contact angle and caps the work of adhesion, is the unstrained one.", "There is no Hubbard U, and no spin unless the metal is a magnet, so electrons that pass to the oxide's cations are poorly described."], "caution": "Some of these results are doubtful; see the notes after them.", "work_of_adhesion_J_per_m2": 0.81, "work_to_part_J_per_m2": 0.81, "work_to_part_before_sides_relax_J_per_m2": 1.69, "work_to_part_by_PET_MAD_J_per_m2": 0.54, "given_back_as_sides_relax_J_per_m2": {"film": 0.19, "ceramic": 0.69}, "contact_angle_degrees": 113, "metal_surface_energy_J_per_m2": 1.32, "ceramic_surface_energy_mean_of_both_faces_J_per_m2": 1.66, "first_layer_above_highest_ceramic_atom_angstrom": 1.25, "first_layer_to_nearest_ceramic_atom": {"Ga–O": {"least_angstrom": 1.93, "mean_angstrom": 2.55, "film_atoms": 14, "film_atoms_near_the_least": 7, "near_means_within_angstrom": 0.35}, "Ga–Li": {"least_angstrom": 2.82, "mean_angstrom": 3.36, "film_atoms": 14, "film_atoms_near_the_least": 8, "near_means_within_angstrom": 0.35}, "Ga–Ta": {"least_angstrom": 2.71, "mean_angstrom": 3.29, "film_atoms": 14, "film_atoms_near_the_least": 6, "near_means_within_angstrom": 0.35}}, "in_the_top_angstrom_of_a_cell_of_the_bare_face": "4 O and 2 Li", "area_angstrom2": 140.8, "film_principal_strains": [0.0774, -0.068], "angle_as_laid_between_film_shortest_in_plane_bond_and_face_shortest_repeat_degrees": 31.2, "k_mesh": [3, 2, 1], "electron_barrier_with_HSE06_edges_eV": 1.22, "ceramic_HSE06_gap_on_its_mesh_eV": 5.48, "barrier_range_over_the_middle_atoms_eV": 1.07, "barrier_definition": "The bulk's HSE06 conduction edge, lined up on the electrostatic potential at the slab's middle atoms, less the slab's r²SCAN+rVV10 Fermi level. The range is the span of those atoms' line-ups. That span is between single sites of a thin, relaxed slab, and isn't the mean's error. In 173 test designs the innermost atoms alone moved the mean by at most about 0.25 eV.", "bulk_HSE06_and_r2SCAN_edges_seconds_on_16_CPUs": 25, "crystals": ["LiTaO₃ is indexed in R3c, with a = 5.116 Å, c = 13.763 Å, as DFT relaxed it. It started from the Crystallography Open Database's entry 2101846, which PET-MAD relaxed first.", "Ga is indexed in Cmce, with a = 4.461 Å, b = 7.564 Å, c = 4.491 Å, as DFT relaxed it."], "structure_relaxed_by_PET_MAD": {"cell_angstrom": [[-3.565, 9.59, 0.0], [-12.901, -4.795, 0.0], [0.0, 0.0, 30.726]], "elements": ["O", "O", "O", "O", "O", "O", "O", "O", "Li", "Li", "Li", "Li", "Ta", "Ta", "Ta", "Ta", "O", "O", "O", "O", "O", "O", "O", "O", "O", "O", "O", "O", "Li", "Li", "Li", "Li", "Ta", "Ta", "Ta", "Ta", "O", "O", "O", "O", "O", "O", "O", "O", "O", "O", "O", "O", "Li", "Li", "Li", "Li", "Ta", "Ta", "Ta", "Ta", "O", "O", "O", "O", "O", "O", "O", "O", "O", "O", "O", "O", "Li", "Li", "Li", "Li", "Ta", "Ta", "Ta", "Ta", "O", "O", "O", "O", "O", "O", "O", "O", "O", "O", "O", "O", "Li", "Li", "Li", "Li", "Ta", "Ta", "Ta", "Ta", "O", "O", "O", "O", "O", "O", "O", "O", "O", "O", "O", "O", "Li", "Li", "Li", "Li", "Ta", "Ta", "Ta", "Ta", "O", "O", "O", "O", "Ga", "Ga", "Ga", "Ga", "Ga", "Ga", "Ga", "Ga", "Ga", "Ga", "Ga", "Ga", "Ga", "Ga", "Ga", "Ga", "Ga", "Ga", "Ga", "Ga", "Ga", "Ga", "Ga", "Ga", "Ga", "Ga", "Ga", "Ga", "Ga", "Ga", "Ga", "Ga", "Ga", "Ga", "Ga", "Ga", "Ga", "Ga", "Ga", "Ga", "Ga", "Ga", "Ga", "Ga", "Ga", "Ga", "Ga", "Ga", "Ga", "Ga", "Ga", "Ga", "Ga", "Ga", "Ga", "Ga", "Ga", "Ga", "Ga", "Ga", "Ga", "Ga", "Ga", "Ga", "Ga", "Ga", "Ga", "Ga", "Ga", "Ga", "Ga", "Ga", "Ga", "Ga", "Ga", "Ga", "Ga", "Ga", "Ga", "Ga", "Ga", "Ga", "Ga", "Ga"], "positions_angstrom": [[-14.288, -0.324, 5.5], [-16.07, 4.471, 5.5], [-6.363, -1.895, 5.5], [-8.145, 2.9, 5.5], [-5.072, 1.772, 6.428], [-6.854, 6.567, 6.428], [-10.917, -2.257, 6.429], [-12.699, 2.538, 6.429], [-4.537, -1.643, 6.149], [-6.32, 3.152, 6.149], [-14.524, 5.474, 6.149], [-12.741, 0.679, 6.149], [-10.691, 6.73, 6.781], [-8.908, 1.935, 6.781], [-0.813, -0.092, 6.781], [-2.596, 4.704, 6.781], [-9.426, 0.166, 6.499], [-11.209, 4.961, 6.499], [-2.361, 0.91, 6.499], [-4.143, 5.705, 6.499], [-8.408, -1.944, 7.792], [-10.19, 2.851, 7.792], [-2.968, 3.173, 7.793], [-4.751, 7.968, 7.793], [-12.737, -3.861, 8.012], [-14.519, 0.934, 8.012], [-7.499, 1.798, 8.012], [-9.281, 6.593, 8.012], [-1.18, 2.362, 8.211], [-2.962, 7.157, 8.211], [-7.583, -0.162, 8.21], [-9.366, 4.633, 8.21], [-3.961, 1.321, 7.727], [-5.744, 6.116, 7.727], [-10.369, -1.19, 7.727], [-12.152, 3.605, 7.727], [-4.291, -0.567, 7.999], [-6.073, 4.228, 7.999], [-11.852, 0.025, 8.0], [-13.634, 4.82, 8.0], [-5.011, 1.967, 9.244], [-6.793, 6.762, 9.244], [-10.742, -2.364, 9.244], [-12.524, 2.431, 9.244], [-9.138, 0.026, 9.415], [-10.92, 4.821, 9.415], [-2.234, 1.204, 9.415], [-4.017, 5.999, 9.415], [-8.635, -3.21, 9.463], [-10.417, 1.586, 9.463], [-2.185, -0.812, 9.463], [-3.967, 3.983, 9.463], [-11.43, -4.249, 9.463], [-13.212, 0.546, 9.463], [-4.98, -1.851, 9.463], [-6.762, 2.944, 9.463], [-13.529, -1.327, 9.662], [-15.312, 3.468, 9.662], [-6.443, -0.639, 9.662], [-8.226, 4.156, 9.662], [-12.711, -3.639, 10.791], [-14.489, 1.132, 10.788], [-7.298, 1.663, 10.809], [-9.1, 6.44, 10.777], [-3.978, -0.783, 10.834], [-5.714, 3.986, 10.835], [-11.755, 0.434, 10.837], [-13.567, 5.209, 10.814], [-5.166, 0.826, 10.758], [-6.884, 5.593, 10.715], [-11.532, -1.54, 10.769], [-13.378, 3.244, 10.771], [-8.063, -0.226, 10.886], [-9.839, 4.577, 10.88], [-1.542, 2.07, 10.881], [-3.374, 6.948, 10.866], [-8.461, -2.11, 11.065], [-10.221, 2.683, 11.126], [-3.028, 3.329, 11.185], [-4.914, 8.079, 11.142], [-9.245, 0.414, 12.297], [-11.101, 5.104, 12.269], [-2.123, 0.835, 12.327], [-3.899, 5.689, 12.266], [-13.643, -1.591, 12.548], [-15.346, 3.283, 12.39], [-6.662, -0.464, 12.52], [-8.467, 4.163, 12.504], [-3.793, 9.532, 13.087], [-1.903, 4.711, 12.288], [-6.549, -2.379, 13.261], [-8.208, 2.251, 12.757], [-6.378, 8.584, 12.425], [-4.515, 3.8, 12.456], [-9.146, -3.357, 12.447], [-11.004, 1.417, 12.455], [-4.926, 1.831, 12.567], [-6.917, 6.607, 12.47], [-10.916, -2.384, 12.552], [-12.71, 2.442, 12.591], [-4.209, -0.695, 13.702], [-5.97, 4.214, 13.642], [-11.676, 0.053, 13.591], [-13.507, 4.969, 13.848], [-8.401, -2.308, 13.734], [-10.212, 2.383, 13.986], [-3.257, 3.76, 13.951], [-5.186, 8.169, 13.924], [-8.62, -0.467, 13.919], [-10.291, 4.291, 13.785], [-2.103, 2.115, 13.854], [-3.927, 6.772, 13.839], [-12.213, -1.782, 13.737], [-14.022, 3.222, 13.731], [-5.687, 0.554, 13.721], [-7.521, 5.318, 13.632], [-12.983, -3.398, 14.496], [-15.425, 2.644, 14.886], [-7.131, 1.556, 14.458], [-9.242, 5.816, 14.422], [-16.966, 9.164, 16.005], [-14.102, 5.819, 17.29], [-26.55, 7.018, 15.938], [-20.375, 6.308, 15.992], [-16.111, 3.163, 16.602], [-23.047, 3.682, 16.062], [-23.303, 10.288, 16.282], [-19.826, 8.816, 15.904], [-16.661, 5.62, 16.349], [-16.341, 11.77, 16.081], [-23.757, 6.502, 16.381], [-18.713, 3.065, 15.753], [-26.831, 3.259, 16.013], [-22.491, 1.084, 16.343], [-15.879, 7.677, 17.901], [-11.409, 4.154, 17.481], [-25.204, 4.753, 17.534], [-19.043, 4.675, 17.689], [-18.47, 10.594, 17.577], [-20.94, 2.61, 17.747], [-21.957, 8.135, 17.517], [-18.404, 7.24, 17.598], [-13.957, 3.466, 18.118], [-14.914, 10.101, 17.614], [-21.697, 5.073, 17.657], [-21.161, 10.778, 17.61], [-24.679, 2.117, 17.488], [-24.918, 8.54, 17.492], [-18.657, 7.92, 20.019], [-15.286, 4.495, 20.019], [-15.48, 10.66, 20.019], [-21.834, 5.18, 20.019], [-18.463, 1.755, 20.019], [-25.01, 2.44, 20.019], [-25.204, 8.605, 20.019], [-18.181, 10.42, 20.019], [-14.81, 6.995, 20.019], [-27.905, 8.365, 20.019], [-21.358, 7.68, 20.019], [-17.987, 4.255, 20.019], [-24.534, 4.94, 20.019], [-21.164, 1.515, 20.019], [-16.972, 6.208, 21.444], [-17.166, 12.373, 21.444], [-13.795, 8.948, 21.444], [-20.148, 3.468, 21.444], [-20.342, 9.633, 21.444], [-23.325, 0.728, 21.444], [-23.519, 6.893, 21.444], [-16.495, 8.708, 21.444], [-13.125, 5.283, 21.444], [-26.22, 6.653, 21.444], [-19.672, 5.968, 21.444], [-16.302, 2.543, 21.444], [-22.849, 3.228, 21.444], [-23.043, 9.393, 21.444], [-17.069, 9.29, 23.801], [-13.698, 5.865, 23.801], [-26.793, 7.235, 23.801], [-20.245, 6.55, 23.801], [-16.875, 3.125, 23.801], [-23.422, 3.81, 23.801], [-23.616, 9.975, 23.801], [-19.769, 9.05, 23.801], [-16.398, 5.625, 23.801], [-16.592, 11.79, 23.801], [-22.946, 6.31, 23.801], [-19.575, 2.885, 23.801], [-26.122, 3.57, 23.801], [-22.752, 0.145, 23.801], [-15.383, 7.578, 25.226], [-12.013, 4.153, 25.226], [-25.107, 5.523, 25.226], [-18.56, 4.838, 25.226], [-18.754, 11.003, 25.226], [-21.737, 2.098, 25.226], [-21.931, 8.263, 25.226], [-18.084, 7.338, 25.226], [-14.713, 3.913, 25.226], [-14.907, 10.078, 25.226], [-21.26, 4.598, 25.226], [-21.454, 10.763, 25.226], [-24.437, 1.858, 25.226], [-24.631, 8.023, 25.226]]}, "structure_relaxed_by_DFT": {"cell_angstrom": [[-3.565, 9.59, 0.0], [-12.901, -4.795, 0.0], [0.0, 0.0, 30.726]], "elements": ["O", "O", "O", "O", "O", "O", "O", "O", "Li", "Li", "Li", "Li", "Ta", "Ta", "Ta", "Ta", "O", "O", "O", "O", "O", "O", "O", "O", "O", "O", "O", "O", "Li", "Li", "Li", "Li", "Ta", "Ta", "Ta", "Ta", "O", "O", "O", "O", "O", "O", "O", "O", "O", "O", "O", "O", "Li", "Li", "Li", "Li", "Ta", "Ta", "Ta", "Ta", "O", "O", "O", "O", "O", "O", "O", "O", "O", "O", "O", "O", "Li", "Li", "Li", "Li", "Ta", "Ta", "Ta", "Ta", "O", "O", "O", "O", "O", "O", "O", "O", "O", "O", "O", "O", "Li", "Li", "Li", "Li", "Ta", "Ta", "Ta", "Ta", "O", "O", "O", "O", "O", "O", "O", "O", "O", "O", "O", "O", "Li", "Li", "Li", "Li", "Ta", "Ta", "Ta", "Ta", "O", "O", "O", "O", "Ga", "Ga", "Ga", "Ga", "Ga", "Ga", "Ga", "Ga", "Ga", "Ga", "Ga", "Ga", "Ga", "Ga", "Ga", "Ga", "Ga", "Ga", "Ga", "Ga", "Ga", "Ga", "Ga", "Ga", "Ga", "Ga", "Ga", "Ga", "Ga", "Ga", "Ga", "Ga", "Ga", "Ga", "Ga", "Ga", "Ga", "Ga", "Ga", "Ga", "Ga", "Ga", "Ga", "Ga", "Ga", "Ga", "Ga", "Ga", "Ga", "Ga", "Ga", "Ga", "Ga", "Ga", "Ga", "Ga", "Ga", "Ga", "Ga", "Ga", "Ga", "Ga", "Ga", "Ga", "Ga", "Ga", "Ga", "Ga", "Ga", "Ga", "Ga", "Ga", "Ga", "Ga", "Ga", "Ga", "Ga", "Ga", "Ga", "Ga", "Ga", "Ga", "Ga", "Ga"], "positions_angstrom": [[-14.288, -0.324, 5.5], [-16.07, 4.471, 5.5], [-6.363, -1.895, 5.5], [-8.145, 2.9, 5.5], [-5.072, 1.772, 6.428], [-6.854, 6.567, 6.428], [-10.917, -2.257, 6.429], [-12.699, 2.538, 6.429], [-4.537, -1.643, 6.149], [-6.32, 3.152, 6.149], [-14.524, 5.474, 6.149], [-12.741, 0.679, 6.149], [-10.691, 6.73, 6.781], [-8.908, 1.935, 6.781], [-0.813, -0.092, 6.781], [-2.596, 4.704, 6.781], [-9.426, 0.166, 6.499], [-11.209, 4.961, 6.499], [-2.361, 0.91, 6.499], [-4.143, 5.705, 6.499], [-8.408, -1.944, 7.792], [-10.19, 2.851, 7.792], [-2.968, 3.173, 7.793], [-4.751, 7.968, 7.793], [-12.737, -3.861, 8.012], [-14.519, 0.934, 8.012], [-7.499, 1.798, 8.012], [-9.281, 6.593, 8.012], [-1.18, 2.362, 8.211], [-2.962, 7.157, 8.211], [-7.583, -0.162, 8.21], [-9.366, 4.633, 8.21], [-3.961, 1.321, 7.727], [-5.744, 6.116, 7.727], [-10.369, -1.19, 7.727], [-12.152, 3.605, 7.727], [-4.291, -0.567, 7.999], [-6.073, 4.228, 7.999], [-11.852, 0.025, 8.0], [-13.634, 4.82, 8.0], [-5.011, 1.967, 9.244], [-6.793, 6.762, 9.244], [-10.742, -2.364, 9.244], [-12.524, 2.431, 9.244], [-9.138, 0.026, 9.415], [-10.92, 4.821, 9.415], [-2.234, 1.204, 9.415], [-4.017, 5.999, 9.415], [-8.635, -3.21, 9.463], [-10.417, 1.586, 9.463], [-2.185, -0.812, 9.463], [-3.967, 3.983, 9.463], [-11.43, -4.249, 9.463], [-13.212, 0.546, 9.463], [-4.98, -1.851, 9.463], [-6.762, 2.944, 9.463], [-13.529, -1.327, 9.662], [-15.312, 3.468, 9.662], [-6.443, -0.639, 9.662], [-8.226, 4.156, 9.662], [-12.712, -3.629, 10.777], [-14.494, 1.123, 10.77], [-7.282, 1.651, 10.779], [-9.08, 6.426, 10.762], [-3.968, -0.777, 10.798], [-5.726, 4.0, 10.8], [-11.759, 0.424, 10.816], [-13.567, 5.207, 10.799], [-5.184, 0.81, 10.766], [-6.903, 5.586, 10.704], [-11.548, -1.55, 10.782], [-13.434, 3.227, 10.799], [-8.069, -0.229, 10.905], [-9.848, 4.55, 10.893], [-1.564, 2.086, 10.892], [-3.392, 6.947, 10.887], [-8.45, -2.12, 11.042], [-10.229, 2.665, 11.092], [-3.047, 3.342, 11.138], [-4.894, 8.119, 11.113], [-9.243, 0.412, 12.286], [-11.114, 5.089, 12.253], [-2.146, 0.857, 12.306], [-3.932, 5.693, 12.256], [-13.647, -1.581, 12.509], [-15.32, 3.212, 12.386], [-6.656, -0.465, 12.485], [-8.491, 4.149, 12.487], [-3.757, 9.526, 13.031], [-1.926, 4.711, 12.312], [-6.535, -2.32, 13.289], [-8.287, 2.254, 12.862], [-6.383, 8.581, 12.424], [-4.542, 3.769, 12.445], [-9.152, -3.337, 12.448], [-11.038, 1.421, 12.458], [-4.938, 1.833, 12.542], [-6.857, 6.612, 12.438], [-10.898, -2.375, 12.528], [-12.715, 2.426, 12.588], [-4.222, -0.716, 13.66], [-5.989, 4.186, 13.623], [-11.632, 0.04, 13.586], [-13.493, 4.982, 13.841], [-8.387, -2.3, 13.719], [-10.193, 2.395, 13.934], [-3.248, 3.754, 13.879], [-5.145, 8.237, 13.888], [-8.634, -0.454, 13.946], [-10.278, 4.315, 13.775], [-2.083, 2.114, 13.855], [-3.89, 6.819, 13.838], [-12.224, -1.8, 13.73], [-14.004, 3.229, 13.775], [-5.712, 0.559, 13.732], [-7.526, 5.332, 13.592], [-13.036, -3.408, 14.445], [-15.421, 2.754, 14.921], [-7.191, 1.557, 14.394], [-9.232, 5.867, 14.355], [-16.966, 9.192, 15.906], [-14.233, 5.683, 17.35], [-26.554, 7.061, 15.913], [-20.41, 6.296, 15.89], [-16.078, 3.2, 16.676], [-23.057, 3.729, 16.006], [-23.208, 10.39, 16.172], [-19.924, 8.821, 15.834], [-16.742, 5.634, 16.31], [-16.321, 11.717, 16.042], [-23.966, 6.542, 16.317], [-18.639, 3.194, 15.751], [-26.88, 3.13, 15.973], [-22.46, 1.191, 16.28], [-15.947, 7.685, 17.872], [-11.386, 4.19, 17.417], [-25.262, 4.676, 17.484], [-19.13, 4.776, 17.696], [-18.594, 10.471, 17.513], [-20.894, 2.724, 17.702], [-22.057, 8.091, 17.485], [-18.461, 7.288, 17.529], [-13.864, 3.278, 18.144], [-14.912, 10.059, 17.581], [-21.832, 5.215, 17.601], [-21.165, 10.784, 17.599], [-24.748, 2.065, 17.421], [-24.865, 8.735, 17.425], [-18.645, 7.936, 19.974], [-15.274, 4.511, 19.974], [-15.468, 10.676, 19.974], [-21.822, 5.196, 19.974], [-18.451, 1.77, 19.974], [-24.998, 2.456, 19.974], [-25.192, 8.621, 19.974], [-18.169, 10.436, 19.974], [-14.798, 7.011, 19.974], [-27.893, 8.381, 19.974], [-21.346, 7.696, 19.974], [-17.975, 4.271, 19.974], [-24.522, 4.956, 19.974], [-21.152, 1.531, 19.974], [-16.96, 6.223, 21.399], [-17.154, 12.388, 21.399], [-13.783, 8.963, 21.399], [-20.136, 3.483, 21.399], [-20.33, 9.648, 21.399], [-23.313, 0.743, 21.399], [-23.507, 6.908, 21.399], [-16.484, 8.723, 21.399], [-13.113, 5.298, 21.399], [-26.208, 6.668, 21.399], [-19.66, 5.983, 21.399], [-16.29, 2.558, 21.399], [-22.837, 3.243, 21.399], [-23.031, 9.408, 21.399], [-17.057, 9.306, 23.756], [-13.686, 5.881, 23.756], [-26.781, 7.251, 23.756], [-20.233, 6.566, 23.756], [-16.863, 3.14, 23.756], [-23.41, 3.826, 23.756], [-23.604, 9.991, 23.756], [-19.757, 9.066, 23.756], [-16.386, 5.641, 23.756], [-16.58, 11.806, 23.756], [-22.934, 6.326, 23.756], [-19.563, 2.901, 23.756], [-26.11, 3.586, 23.756], [-22.74, 0.161, 23.756], [-15.371, 7.593, 25.18], [-12.001, 4.168, 25.18], [-25.095, 5.538, 25.18], [-18.548, 4.853, 25.18], [-18.742, 11.018, 25.18], [-21.725, 2.113, 25.18], [-21.919, 8.278, 25.18], [-18.072, 7.353, 25.18], [-14.701, 3.928, 25.18], [-14.895, 10.093, 25.18], [-21.248, 4.613, 25.18], [-21.442, 10.778, 25.18], [-24.425, 1.873, 25.18], [-24.619, 8.038, 25.18]]}, "notes_on_the_results": {"warnings": ["The first layer's atoms have moved sideways against one another by 0.6 Å in rms, so that layer has turned or rearranged under the rest of the film, and the results are for that structure. In PET-MAD this placing takes 0.54 J/m² to part, against a median of 0.53 for all 16.", "Ga(010) is a costly face of α-Ga (1.32 J/m², against 0.75 for (100) by the same method), so it overstates how strongly gallium can hold."]}, "run_times": ["search of a film's placings with PET-MAD (204 atoms): 497 s on 16 vCPUs (AMD EPYC).", "r²SCAN+rVV10 relaxation of a slab, 5 runs (84 to 204 atoms): 72 to 4,032 s each on 16 vCPUs (AMD EPYC, Intel Xeon).", "r²SCAN+rVV10 levels of a slab (204 atoms): 160 s on 16 vCPUs (AMD EPYC)."]}